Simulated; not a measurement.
{"formula": "CrTiSnO6", "space_group": "P4_2nm", "property": "effective masses", "method": {"name": "r²SCAN+U without spin–orbit coupling or phonons, as the bare bands' conductivity masses, averaged over each edge's carriers at 300 K", "program": "The DFT code and BoltzTraP2 26.3.1"}, "notes": ["A carrier's mass is the harmonic mean over directions.", "The distance to the next band is the least at one k-point, among the states within 0.1 eV of the edge.", "A density-of-states mass is that of one band with both spins which would hold as many carriers.", "The moments are held in their order, which a real crystal may have lost at 300 K. Another order, even of nearly the same energy, can halve or double a heavy mass.", "These masses can depend strongly on the U, and with the same U two codes differed by a quarter in one of our tests. Real carriers in such a crystal may hop as small polarons, which are left out.", "The remaining notes are on the crystal's structure and ground state.", "r²SCAN+U can choose the wrong magnetic order, or give one to a crystal that really has none."], "caution": "Some of these results are doubtful; see the notes after them.", "values": {"electron_mass_mₑ": 7.4, "electron_masses_by_direction_mₑ": {"in the ab plane": 6.5, "along c": 11}, "electron_density_of_states_mass_mₑ": 5.2, "effective_density_of_conduction_states_at_300_K_per_cm3": 3e+20, "conduction_bottom_at": "Γ", "distance_to_the_next_conduction_band_of_its_spin_eV": 0.0, "distance_to_the_conduction_bottom_of_the_other_spin_eV": 1.69, "hole_mass_mₑ": 2.8, "hole_masses_by_direction_mₑ": {"in the ab plane": 2.3, "along c": 5.3}, "hole_density_of_states_mass_mₑ": 2.4, "effective_density_of_valence_states_at_300_K_per_cm3": 9.4e+19, "valence_top_at": "Z", "distance_to_the_next_valence_band_of_its_spin_eV": 0.0, "distance_to_the_valence_top_of_the_other_spin_eV": 0.24}, "structure": {"cell": {"a": 4.584, "c": 9.134}, "sites": [["Cr", "2a", 0, 0, 0], ["Ti", "2a", 0, 0, 0.3295], ["Sn", "2a", 0, 0, 0.6675], ["O", "4c", 0.1868, 0.1868, 0.166], ["O", "4c", 0.1991, 0.1991, 0.8433], ["O", "4c", 0.2078, 0.2078, 0.4952]], "relaxed_in": "r²SCAN+U (U = 1 eV on Cr and 1.4 eV on Ti)", "starting_structure": "a calculated one from the Alexandria database"}, "ground_state": {"method": "r²SCAN+U", "program": "dft", "energy_above_hull_meV_per_atom": 67, "magnetic_order": "ferromagnetic", "kind_of_order_is_decided_in_this_method": false}, "notes_on_the_results": {"notes": ["Two bands of one spin meet at the valence top.", "HSE06 puts the valence top at Γ, so the holes' masses may differ from these.", "The gap of these bands, 0.54 eV, is well under HSE06's, 1.89, but HSE06 can overstate the gaps of such compounds, so either may be the nearer.", "The real crystal may be a metal, without these band edges.", "The remaining notes are on the crystal's structure and ground state.", "The magnetic order is undecided, since the lowest states are too close to rank with confidence.", "The gap depends on the order: in r²SCAN+U and on the same k-points, another state, with opposed spins and no net moment, has a gap that is 0.28 eV wider.", "In our tests on oxides of tetravalent or pentavalent Cr, so narrow a gap in r²SCAN with a U was typically a quarter of HSE06's. So it may be several times too narrow, though the only one that we could set against measurement was too wide."], "on_the_method": {"known_error": "We have no test on magnets or on bands as narrow as its electrons', whose masses depend strongly on the functional and the U, and whose real carriers often hop as small polarons."}}, "run_times": {"this_property": ["r²SCAN+U single point with band energies, 5 runs (18 atoms, 200 k-points, spin-polarised): from 23 s (bands at 63 k-points) to 73 s (bands at 320 k-points) on 16 vCPUs (AMD EPYC), summing to 3.8 min.", "r²SCAN+U single point with band energies (18 atoms, 200 k-points, bands at 1 k-point, spin-polarised): 46 s on 4 vCPUs (AMD EPYC).", "BoltzTraP2, band interpolation and Boltzmann transport (18 atoms, 7 bands, 224 irreducible k-points): 5 s on 4 vCPUs (AMD EPYC).", "Together these used 64 vCPU-minutes."]}}